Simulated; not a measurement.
{"formula": "Y2Zn3", "space_group": "Fdd2", "property": "electric field gradients and quadrupole couplings", "method": {"name": "r²SCAN", "program": "dft", "known_error": "In our tests on 74 crystals, none a known magnet or with a U, 83 quadrupole couplings lay typically 10% from the measured ones, but small ones can be far off, and in four salts with nearly degenerate d orbitals Fe's Mössbauer splittings were mostly 1.6 to 3 times too large."}, "notes": ["The gradients are for atoms at rest. Vzz is the tensor's principal value of largest size. A coupling is the size of eQVzz/h, for the isotope's tabulated quadrupole moment Q (Stone, IAEA, INDC(NDS)-0833, 2021). A site's number counts its element's sites in the structure's order.", "The gradients are those of the magnetic state, whose order, uneven filling of the orbitals or slight distortion can give a site a gradient or an asymmetry that the structure's symmetry forbids. Where it makes a site's atoms differ, the largest is given. An NQR line leaves out the hyperfine field of that order, which would split it."], "caution": "Some of these results are doubtful; see the notes after them.", "values": {"sites": {"Y": {"Vzz_1e21_V_per_m2": 2.18, "asymmetry": 0.75}, "Zn1": {"Vzz_1e21_V_per_m2": 1.18, "asymmetry": 0.74, "Vzz_axis": "along c", "isotope": "67Zn", "quadrupole_coupling_size_MHz": 3.49, "highest_NQR_line_MHz": 0.962}, "Zn2": {"Vzz_1e21_V_per_m2": 2.5, "asymmetry": 0.67, "Vzz_axis": "towards a neighbouring Zn", "isotope": "67Zn", "quadrupole_coupling_size_MHz": 7.38, "highest_NQR_line_MHz": 2.06}}}, "structure": {"cell": {"a": 9.732, "b": 15.014, "c": 5.775}, "sites": [["Y", "16b", 0.0805, 0.199, 0], ["Zn", "8a", 0, 0, 0.2101], ["Zn", "16b", 0.0777, 0.1233, 0.5038]], "relaxed_in": "r²SCAN", "starting_structure": "a calculated one from the Alexandria database"}, "ground_state": {"method": "r²SCAN", "program": "dft", "energy_above_hull_meV_per_atom": 71, "magnetic_order": "ferromagnetic", "kind_of_order_is_decided_in_this_method": false}, "notes_on_the_results": {"notes": ["At Y, a coarser mesh of k-points may change the gradient by up to a quarter, or by 0.04 × 10²¹ V/m² where it is small.", "The remaining notes are on the crystal's structure and ground state.", "Another structure of this formula, one from Alexandria in space group Cmcm, lies 45 meV per atom below the crystal.", "The magnetic order is undecided, since the lowest states are too close to rank with confidence. DFT often gives a metal weak moments that the real one lacks, so this one's may not be real."]}, "run_times": {"this_property": ["r²SCAN single point with electric field gradients, 2 runs (10 atoms, spin-polarised): 75 s (980 k-points) and 2.5 min (2,025 k-points) on 16 vCPUs (AMD EPYC)."]}}